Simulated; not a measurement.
{"formula": "Ti3PdN", "space_group": "I4/mcm", "property": "Bader charges", "method": {"name": "r²SCAN, with Bader's analysis of the density", "program": "our DFT code", "known_error": "In our tests on over 100 crystals, our DFT code's and VASP's mean charges of an element differed by 0.01 e in the median, and by about 0.3 e at most, in perchlorates, where our DFT code's match a calculation with all the electrons."}, "notes": ["A Bader charge is not an oxidation state: in a salt it's usually smaller, and in an alloy it also counts how the atoms share the space.", "Our own script averages the atoms' charges, and gives any maximum of the density on a bond between two like atoms of a non-metal or metalloid to those atoms.", "Electrons between the atoms, as in an electride, count as an atom's unless the density has a maximum there."], "structure": {"cell": {"a": 5.75, "c": 8.265}, "sites": [["Ti", "4a", 0, 0, 0.25], ["Ti", "8h", 0.2106, 0.7106, 0], ["Pd", "4b", 0, 0.5, 0.25], ["N", "4c", 0, 0, 0]], "relaxed_in": "r²SCAN", "starting_structure": "a calculated one, made by putting other elements into a structure from the Materials Project or the Crystallography Open Database and relaxing it with the learned potential PET-OMat"}, "values": {"mean_charges_e": {"Ti": 1.43, "Pd": -2.28, "N": -2.02}, "mean_basin_volumes_Å3": {"Ti": 10.2, "Pd": 26.3, "N": 11.4}}, "ground_state": {"method": "r²SCAN", "program": "our DFT code", "energy_above_hull_meV_per_atom": 0, "magnetic_order": "none"}, "run_times": {"this_property": ["Our DFT code, r²SCAN single point with Bader charges (10 atoms, 9×9×9 k-mesh): 22 s on 4 vCPUs (AMD EPYC)."]}}